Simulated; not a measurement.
{"material": "amorphous TiO₂ on Ge", "family": "amorphous insulators on silicon, germanium and other cubic channels", "design": {"channel": "Ge", "host": "Ti", "guest": null, "share": 0.2, "nitrogen": 0}, "what": "one periodic stack of amorphous TiO₂ and Ge(001), with two interfaces", "formula": "Ti42Ge88O100", "method": "A stack is periodic, with two abrupt interfaces on Ge(001), and has no native oxide, interlayer, hydrogen or fixed charge. The insulator has just enough extra anions to take the electrons of the faces' cut bonds. The insulator was melted and quenched between the faces by the learned potential PET-MAD, with every mass set to 25 u, under restraints that keep the channel whole, its back bonds free of anions, the anions apart and the film unpolarised. Then r²SCAN relaxed it for up to about eight steps at one k-point, with the channel's inner planes held, and lined up the two sides by the potentials at their atoms. The insulator's edges are medians over 6 cells of the glass alone, which PET-MAD quenched and r²SCAN relaxed. They are from PBE0 with 1/ε∞ of exact exchange, in one snapshot of PET-MAD's zero-point and 300 K vibrations. The channel's edges are HSE06's at r²SCAN's lattice, with the valence edge raised as spin–orbit coupling raises r²SCAN's. The code is our DFT code, but for the channel's lattice and spin–orbit shift and the glass's ε∞, which are VASP's.", "check_against_measurements": {"summary": "This method failed its check, against internal photoemission from one group on 12 channels and photoemission from seven groups on silicon. Between channels, a change in the insulator's conduction edge over the channel's valence edge was 0.68 eV off (root mean square), where 0.5 was allowed and predicting no change gives 0.70. A change of insulator was 0.69 eV off for electrons, against 0.64, and 0.87 for holes, against 0.92. Without silica, both were about twice as far off as predicting no change. Against internal photoemission, the conduction edges of insulators other than silica lay 0.5 eV too low on silicon, on average, and 0.5 eV too high on germanium. Barriers for holes were 0.7 eV too high on average, and Al₂O₃'s and HfO₂'s on silicon 0.9 to 2.3 eV too high. Nine of the alloy channels weren't compared, SiGe among them. The channel's gap, which the barrier for electrons subtracts, is unchecked, as are the density, the permittivity and the bonds.", "properties": {}}, "caveats": ["The potential feels no long-range field, and it sets where the ions near the interface end up, and so the interface's dipole. Melting eight pairs again in r²SCAN moved their mean barriers by up to 0.7 eV, and the standard errors leave that out.", "A stack has a gap if r²SCAN gives it over 0.3 eV at its one k-point. The others are averaged in, and the mean is unsound if they are the majority.", "By our own rule, a cell is partly crystallised if its cations' strongest Bragg peak is over half a perfect crystal's. Glassy ones have 0.15 to 0.4 of it, and some lie between.", "The hybrid's gaps of these glasses can miss those of real films by about 2 eV either way. Silica's is 9.9 eV against a measured 8.9 (Afanas'ev and Stesmans, 2000)."], "this_stack": {"electron_barrier_ev": 0.947, "hole_barrier_ev": 3.095, "r2scan_gap_at_one_k_point_ev": 0.764}, "mean_of_all_stacks": {"electron_barrier_ev": 0.962, "hole_barrier_ev": 3.081, "percent_with_a_gap": 100.0}, "partly_crystallised": false, "strongest_bragg_peak_of_the_cations": 0.222, "mean_atom_of_the_channel_faces": {"bonds_to_insulator_anions": 2.125, "bonds_to_insulator_cations": 0.062, "bonds_along_the_face": 0.0, "share_with_under_four_bonds": 0.0}, "largest_force_left_ev_angstrom": 0.14, "quench_ps": 14.4, "structure_from_learned_potential": {"lattice_angstrom": [[11.361, 0.0, 0.0], [0.0, 11.361, 0.0], [0.0, 0.0, 31.27]], "sites_fractional": [["Ge", 0.0266, 0.034, 0.451], ["Ge", 0.246, 0.2522, 0.4609], ["Ge", 0.0316, 0.5143, 0.4521], ["Ge", 0.2358, 0.7259, 0.4524], ["Ge", 0.548, 0.0048, 0.4785], ["Ge", 0.7202, 0.2358, 0.453], ["Ge", 0.5233, 0.5182, 0.4559], ["Ge", 0.7337, 0.7278, 0.4575], ["Ge", 0.134, 0.372, 0.4075], ["Ge", 0.3938, 0.1195, 0.4179], ["Ge", 0.13, 0.8773, 0.4098], ["Ge", 0.3795, 0.6215, 0.409], ["Ge", 0.6183, 0.3758, 0.407], ["Ge", 0.8721, 0.1332, 0.4093], ["Ge", 0.6234, 0.8785, 0.4152], ["Ge", 0.8771, 0.6228, 0.4118], ["Ge", 0.0002, 0.2533, 0.3634], ["Ge", 0.2579, 0.0081, 0.3666], ["Ge", 0.999, 0.752, 0.3654], ["Ge", 0.2546, 0.4995, 0.363], ["Ge", 0.4927, 0.248, 0.3644], ["Ge", 0.7496, 0.9988, 0.366], ["Ge", 0.5006, 0.755, 0.3658], ["Ge", 0.7524, 0.4996, 0.3648], ["Ge", 0.125, 0.125, 0.3179], ["Ge", 0.375, 0.375, 0.3179], ["Ge", 0.125, 0.625, 0.3179], ["Ge", 0.375, 0.875, 0.3179], ["Ge", 0.625, 0.125, 0.3179], ["Ge", 0.875, 0.375, 0.3179], ["Ge", 0.625, 0.625, 0.3179], ["Ge", 0.875, 0.875, 0.3179], ["Ge", 0.0, 0.0, 0.2725], ["Ge", 0.25, 0.25, 0.2725], ["Ge", 0.0, 0.5, 0.2725], ["Ge", 0.25, 0.75, 0.2725], ["Ge", 0.5, 0.0, 0.2725], ["Ge", 0.75, 0.25, 0.2725], ["Ge", 0.5, 0.5, 0.2725], ["Ge", 0.75, 0.75, 0.2725], ["Ge", 0.125, 0.375, 0.2271], ["Ge", 0.375, 0.125, 0.2271], ["Ge", 0.125, 0.875, 0.2271], ["Ge", 0.375, 0.625, 0.2271], ["Ge", 0.625, 0.375, 0.2271], ["Ge", 0.875, 0.125, 0.2271], ["Ge", 0.625, 0.875, 0.2271], ["Ge", 0.875, 0.625, 0.2271], ["Ge", 0.0, 0.25, 0.1817], ["Ge", 0.25, 0.0, 0.1817], ["Ge", 0.0, 0.75, 0.1817], ["Ge", 0.25, 0.5, 0.1817], ["Ge", 0.5, 0.25, 0.1817], ["Ge", 0.75, 0.0, 0.1817], ["Ge", 0.5, 0.75, 0.1817], ["Ge", 0.75, 0.5, 0.1817], ["Ge", 0.125, 0.125, 0.1362], ["Ge", 0.375, 0.375, 0.1362], ["Ge", 0.125, 0.625, 0.1362], ["Ge", 0.375, 0.875, 0.1362], ["Ge", 0.625, 0.125, 0.1362], ["Ge", 0.875, 0.375, 0.1362], ["Ge", 0.625, 0.625, 0.1362], ["Ge", 0.875, 0.875, 0.1362], ["Ge", 0.9993, 0.9996, 0.0919], ["Ge", 0.2485, 0.2548, 0.0909], ["Ge", 0.0001, 0.5015, 0.0889], ["Ge", 0.2484, 0.7507, 0.0897], ["Ge", 0.5033, 0.9988, 0.0897], ["Ge", 0.7483, 0.2514, 0.0886], ["Ge", 0.503, 0.4955, 0.0904], ["Ge", 0.7506, 0.7517, 0.0929], ["Ge", 0.1281, 0.38, 0.0432], ["Ge", 0.382, 0.1347, 0.0476], ["Ge", 0.118, 0.8749, 0.0455], ["Ge", 0.3815, 0.6267, 0.0478], ["Ge", 0.6206, 0.3704, 0.0405], ["Ge", 0.8782, 0.1241, 0.0466], ["Ge", 0.6341, 0.8742, 0.0463], ["Ge", 0.8752, 0.6358, 0.0468], ["Ge", 0.0229, 0.2273, 0.0018], ["Ge", 0.2343, 0.0255, 0.009], ["Ge", 0.9744, 0.7757, 0.9965], ["Ge", 0.2762, 0.4935, 0.001], ["Ge", 0.4709, 0.2649, 0.9925], ["Ge", 0.7598, 0.9968, 0.9998], ["Ge", 0.5214, 0.7349, 0.003], ["Ge", 0.7277, 0.532, 0.0052], ["O", 0.926, 0.0791, 0.6891], ["Ti", 0.3842, 0.7981, 0.6406], ["Ti", 0.0879, 0.3817, 0.5456], ["Ti", 0.2753, 0.3306, 0.6381], ["O", 0.048, 0.5445, 0.6383], ["O", 0.0821, 0.706, 0.8631], ["O", 0.9652, 0.2831, 0.954], ["O", 0.2467, 0.8712, 0.8919], ["Ti", 0.5955, 0.8979, 0.8484], ["Ti", 0.8207, 0.4097, 0.5392], ["O", 0.8307, 0.5681, 0.542], ["O", 0.1893, 0.7425, 0.6176], ["O", 0.8848, 0.5446, 0.7199], ["O", 0.8256, 0.6082, 0.6289], ["O", 0.0499, 0.7194, 0.9522], ["Ti", 0.2712, 0.5803, 0.7182], ["O", 0.1179, 0.5084, 0.7244], ["O", 0.7546, 0.9584, 0.6639], ["O", 0.3682, 0.3793, 0.9824], ["O", 0.4022, 0.85, 0.5863], ["O", 0.0135, 0.8795, 0.646], ["O", 0.6797, 0.2062, 0.8976], ["O", 0.7829, 0.3226, 0.4927], ["O", 0.9706, 0.756, 0.5735], ["O", 0.6504, 0.1208, 0.7348], ["O", 0.2492, 0.3466, 0.5083], ["Ti", 0.9169, 0.4166, 0.9274], ["O", 0.2495, 0.1279, 0.8854], ["O", 0.2444, 0.576, 0.9553], ["Ti", 0.8672, 0.9613, 0.9082], ["O", 0.2703, 0.6046, 0.7805], ["O", 0.6551, 0.7838, 0.8125], ["Ti", 0.7945, 0.2414, 0.8606], ["O", 0.1856, 0.1351, 0.7012], ["Ti", 0.6612, 0.8239, 0.6563], ["O", 0.4133, 0.3302, 0.6757], ["Ti", 0.3174, 0.4572, 0.8385], ["O", 0.7951, 0.063, 0.9476], ["O", 0.2806, 0.5092, 0.6567], ["O", 0.8665, 0.8752, 0.9752], ["O", 0.7511, 0.8885, 0.7457], ["O", 0.2726, 0.7256, 0.6974], ["O", 0.4813, 0.2084, 0.9395], ["O", 0.6231, 0.1414, 0.4815], ["O", 0.4568, 0.7982, 0.9581], ["O", 0.5429, 0.3108, 0.7509], ["Ti", 0.468, 0.4956, 0.6523], ["Ti", 0.5855, 0.1728, 0.7926], ["O", 0.014, 0.9291, 0.8252], ["O", 0.8711, 0.7021, 0.7887], ["O", 0.0873, 0.7496, 0.7864], ["Ti", 0.5325, 0.4756, 0.7612], ["O", 0.1259, 0.3285, 0.6605], ["O", 0.8686, 0.8149, 0.879], ["O", 0.0748, 0.2241, 0.551], ["O", 0.268, 0.9229, 0.6575], ["Ti", 0.0556, 0.3598, 0.7918], ["O", 0.4639, 0.2033, 0.8315], ["Ti", 0.3666, 0.443, 0.5483], ["O", 0.669, 0.7849, 0.6012], ["O", 0.858, 0.3932, 0.6652], ["O", 0.7068, 0.7078, 0.6963], ["O", 0.969, 0.2551, 0.8272], ["Ti", 0.4022, 0.8786, 0.912], ["Ti", 0.9372, 0.5946, 0.5847], ["O", 0.7149, 0.3661, 0.5796], ["Ti", 0.1827, 0.0056, 0.9138], ["Ti", 0.0204, 0.4347, 0.6788], ["Ti", 0.7253, 0.8587, 0.5518], ["Ti", 0.7768, 0.0256, 0.722], ["Ti", 0.0842, 0.0712, 0.5382], ["O", 0.4054, 0.0128, 0.504], ["O", 0.5931, 0.0215, 0.8119], ["O", 0.8099, 0.9652, 0.5808], ["Ti", 0.9942, 0.6154, 0.7524], ["O", 0.8351, 0.3854, 0.8804], ["O", 0.2898, 0.9779, 0.959], ["O", 0.2722, 0.8565, 0.8047], ["O", 0.1319, 0.1249, 0.9828], ["O", 0.6215, 0.6278, 0.9823], ["O", 0.2065, 0.3707, 0.8095], ["Ti", 0.7232, 0.7298, 0.7655], ["O", 0.8886, 0.0826, 0.7666], ["O", 0.4709, 0.4584, 0.5042], ["O", 0.6432, 0.2305, 0.6563], ["O", 0.6108, 0.0631, 0.9857], ["O", 0.4768, 0.0215, 0.8976], ["O", 0.5101, 0.8651, 0.6671], ["Ti", 0.3014, 0.0762, 0.6688], ["Ti", 0.7658, 0.5571, 0.677], ["Ti", 0.5328, 0.2276, 0.6972], ["O", 0.817, 0.4912, 0.9621], ["O", 0.6281, 0.6217, 0.4755], ["O", 0.1888, 0.9358, 0.5486], ["Ti", 0.0787, 0.8528, 0.5925], ["O", 0.8564, 0.1755, 0.616], ["O", 0.6544, 0.5767, 0.763], ["Ti", 0.2, 0.5786, 0.6033], ["O", 0.0268, 0.0202, 0.5901], ["O", 0.2651, 0.5951, 0.8661], ["O", 0.2966, 0.176, 0.6233], ["O", 0.3161, 0.774, 0.4977], ["Ti", 0.9663, 0.0934, 0.8151], ["O", 0.0329, 0.7175, 0.7077], ["O", 0.0919, 0.5625, 0.5601], ["O", 0.1308, 0.6232, 0.4724], ["O", 0.1448, 0.1279, 0.4763], ["O", 0.7109, 0.2508, 0.8121], ["O", 0.0247, 0.9858, 0.916], ["O", 0.4412, 0.4125, 0.6003], ["O", 0.0021, 0.5047, 0.7983], ["Ti", 0.3938, 0.2034, 0.8835], ["O", 0.6052, 0.9282, 0.5245], ["Ti", 0.7657, 0.3002, 0.629], ["O", 0.4714, 0.8078, 0.8673], ["Ti", 0.1271, 0.8191, 0.6834], ["O", 0.4386, 0.0998, 0.6969], ["Ti", 0.2214, 0.7066, 0.8209], ["O", 0.6844, 0.9437, 0.8956], ["O", 0.4541, 0.6502, 0.6391], ["O", 0.0473, 0.499, 0.9123], ["Ti", 0.1367, 0.6254, 0.9158], ["O", 0.3486, 0.3569, 0.8819], ["O", 0.2205, 0.3985, 0.586], ["O", 0.4591, 0.478, 0.8114], ["O", 0.111, 0.9303, 0.7268], ["O", 0.429, 0.5306, 0.7199], ["Ti", 0.043, 0.1292, 0.7261], ["Ti", 0.1399, 0.9194, 0.7834], ["O", 0.3216, 0.5871, 0.5626], ["Ti", 0.3418, 0.8923, 0.5347], ["O", 0.792, 0.7879, 0.5046], ["Ti", 0.8884, 0.0253, 0.6268], ["O", 0.0003, 0.4234, 0.4974], ["O", 0.0202, 0.2868, 0.7387], ["O", 0.1133, 0.0896, 0.7851], ["O", 0.9462, 0.4027, 0.5781], ["Ti", 0.6181, 0.082, 0.9271], ["O", 0.6246, 0.4771, 0.6686], ["Ti", 0.9593, 0.775, 0.8354], ["O", 0.9715, 0.0086, 0.5038], ["O", 0.8629, 0.0815, 0.8634]]}, "structure_after_r2scan": {"lattice_angstrom": [[11.361, 0.0, 0.0], [0.0, 11.361, 0.0], [0.0, 0.0, 31.27]], "sites_fractional": [["Ge", 0.0245, 0.0252, 0.4469], ["Ge", 0.2371, 0.2446, 0.4561], ["Ge", 0.0322, 0.5151, 0.4488], ["Ge", 0.2358, 0.7253, 0.4502], ["Ge", 0.5222, 0.0078, 0.4709], ["Ge", 0.7188, 0.2225, 0.4519], ["Ge", 0.5187, 0.5096, 0.4532], ["Ge", 0.7227, 0.7238, 0.4567], ["Ge", 0.1304, 0.3713, 0.405], ["Ge", 0.3892, 0.1233, 0.4159], ["Ge", 0.1312, 0.8744, 0.4074], ["Ge", 0.3777, 0.618, 0.408], ["Ge", 0.6201, 0.3685, 0.407], ["Ge", 0.8705, 0.1271, 0.4078], ["Ge", 0.617, 0.8737, 0.4142], ["Ge", 0.8735, 0.6235, 0.4128], ["Ge", 0.997, 0.2507, 0.3621], ["Ge", 0.2584, 0.0072, 0.3651], ["Ge", 0.997, 0.7494, 0.3645], ["Ge", 0.2533, 0.4981, 0.3614], ["Ge", 0.4928, 0.247, 0.3628], ["Ge", 0.7458, 0.9942, 0.3649], ["Ge", 0.499, 0.7514, 0.3643], ["Ge", 0.7517, 0.4981, 0.3646], ["Ge", 0.125, 0.125, 0.3179], ["Ge", 0.375, 0.375, 0.3179], ["Ge", 0.125, 0.625, 0.3179], ["Ge", 0.375, 0.875, 0.3179], ["Ge", 0.625, 0.125, 0.3179], ["Ge", 0.875, 0.375, 0.3179], ["Ge", 0.625, 0.625, 0.3179], ["Ge", 0.875, 0.875, 0.3179], ["Ge", 0.0, 0.0, 0.2725], ["Ge", 0.25, 0.25, 0.2725], ["Ge", 0.0, 0.5, 0.2725], ["Ge", 0.25, 0.75, 0.2725], ["Ge", 0.5, 0.0, 0.2725], ["Ge", 0.75, 0.25, 0.2725], ["Ge", 0.5, 0.5, 0.2725], ["Ge", 0.75, 0.75, 0.2725], ["Ge", 0.125, 0.375, 0.2271], ["Ge", 0.375, 0.125, 0.2271], ["Ge", 0.125, 0.875, 0.2271], ["Ge", 0.375, 0.625, 0.2271], ["Ge", 0.625, 0.375, 0.2271], ["Ge", 0.875, 0.125, 0.2271], ["Ge", 0.625, 0.875, 0.2271], ["Ge", 0.875, 0.625, 0.2271], ["Ge", 0.0, 0.25, 0.1817], ["Ge", 0.25, 0.0, 0.1817], ["Ge", 0.0, 0.75, 0.1817], ["Ge", 0.25, 0.5, 0.1817], ["Ge", 0.5, 0.25, 0.1817], ["Ge", 0.75, 0.0, 0.1817], ["Ge", 0.5, 0.75, 0.1817], ["Ge", 0.75, 0.5, 0.1817], ["Ge", 0.125, 0.125, 0.1362], ["Ge", 0.375, 0.375, 0.1362], ["Ge", 0.125, 0.625, 0.1362], ["Ge", 0.375, 0.875, 0.1362], ["Ge", 0.625, 0.125, 0.1362], ["Ge", 0.875, 0.375, 0.1362], ["Ge", 0.625, 0.625, 0.1362], ["Ge", 0.875, 0.875, 0.1362], ["Ge", 1.0, 0.9978, 0.0917], ["Ge", 0.2491, 0.2545, 0.0906], ["Ge", 0.0011, 0.4993, 0.0887], ["Ge", 0.2487, 0.7493, 0.0899], ["Ge", 0.5042, 0.9979, 0.0897], ["Ge", 0.7493, 0.2505, 0.0886], ["Ge", 0.5023, 0.4953, 0.0901], ["Ge", 0.7513, 0.7504, 0.0925], ["Ge", 0.1277, 0.3768, 0.0412], ["Ge", 0.3817, 0.1331, 0.0468], ["Ge", 0.1171, 0.8709, 0.0444], ["Ge", 0.3793, 0.6252, 0.0464], ["Ge", 0.6205, 0.3689, 0.04], ["Ge", 0.8779, 0.1213, 0.0457], ["Ge", 0.6328, 0.8712, 0.0452], ["Ge", 0.8751, 0.6321, 0.0458], ["Ge", 0.0237, 0.2203, 0.0004], ["Ge", 0.2346, 0.0216, 0.0096], ["Ge", 0.9732, 0.771, 0.9951], ["Ge", 0.2759, 0.4906, 0.9993], ["Ge", 0.4698, 0.265, 0.9927], ["Ge", 0.759, 0.995, 0.9996], ["Ge", 0.5217, 0.7307, 0.0019], ["Ge", 0.727, 0.5289, 0.0043], ["O", 0.9134, 0.0646, 0.6851], ["Ti", 0.376, 0.7825, 0.6381], ["Ti", 0.0799, 0.3689, 0.5401], ["Ti", 0.2705, 0.3145, 0.6328], ["O", 0.0413, 0.5288, 0.6326], ["O", 0.0744, 0.6917, 0.8605], ["O", 0.9611, 0.2717, 0.9523], ["O", 0.2408, 0.8747, 0.893], ["Ti", 0.5955, 0.8843, 0.848], ["Ti", 0.8046, 0.3996, 0.5386], ["O", 0.8225, 0.559, 0.5374], ["O", 0.185, 0.7269, 0.6126], ["O", 0.8747, 0.5307, 0.7162], ["O", 0.82, 0.5966, 0.6246], ["O", 0.0453, 0.7124, 0.95], ["Ti", 0.2608, 0.5636, 0.7123], ["O", 0.1087, 0.4894, 0.7185], ["O", 0.7435, 0.9452, 0.6602], ["O", 0.3683, 0.3777, 0.9802], ["O", 0.3958, 0.8423, 0.5857], ["O", 0.0111, 0.8652, 0.642], ["O", 0.674, 0.1962, 0.8953], ["O", 0.7822, 0.3074, 0.4924], ["O", 0.9706, 0.7443, 0.5685], ["O", 0.6408, 0.1047, 0.733], ["O", 0.2427, 0.3351, 0.5044], ["Ti", 0.9118, 0.4054, 0.9266], ["O", 0.2469, 0.1242, 0.8868], ["O", 0.2444, 0.5713, 0.9525], ["Ti", 0.8621, 0.9467, 0.9089], ["O", 0.2582, 0.5904, 0.7732], ["O", 0.653, 0.7687, 0.8118], ["Ti", 0.7905, 0.228, 0.8587], ["O", 0.1723, 0.1158, 0.6972], ["Ti", 0.6512, 0.8099, 0.6542], ["O", 0.4056, 0.3136, 0.6723], ["Ti", 0.3101, 0.4354, 0.8385], ["O", 0.7918, 0.0568, 0.9462], ["O", 0.2723, 0.4928, 0.6522], ["O", 0.8651, 0.8697, 0.9724], ["O", 0.7386, 0.8699, 0.741], ["O", 0.2665, 0.7098, 0.6914], ["O", 0.4825, 0.2056, 0.9398], ["O", 0.6291, 0.1206, 0.4806], ["O", 0.4588, 0.7936, 0.956], ["O", 0.5335, 0.2961, 0.7487], ["Ti", 0.4608, 0.4795, 0.6486], ["Ti", 0.5793, 0.159, 0.7918], ["O", 0.996, 0.9089, 0.8204], ["O", 0.8606, 0.6824, 0.7857], ["O", 0.0736, 0.7309, 0.7831], ["Ti", 0.5194, 0.4605, 0.7584], ["O", 0.1193, 0.3118, 0.6553], ["O", 0.861, 0.8024, 0.8773], ["O", 0.0642, 0.2116, 0.5468], ["O", 0.2591, 0.9077, 0.6552], ["Ti", 0.0507, 0.3378, 0.7891], ["O", 0.4597, 0.1911, 0.8311], ["Ti", 0.3588, 0.426, 0.5438], ["O", 0.6511, 0.7743, 0.5984], ["O", 0.8501, 0.3793, 0.6611], ["O", 0.6988, 0.6902, 0.692], ["O", 0.9607, 0.2371, 0.8239], ["Ti", 0.3966, 0.8778, 0.9122], ["Ti", 0.9299, 0.5842, 0.5795], ["O", 0.6983, 0.3593, 0.5791], ["Ti", 0.1768, 0.0066, 0.9167], ["Ti", 0.0152, 0.4187, 0.673], ["Ti", 0.6857, 0.8574, 0.5491], ["Ti", 0.7662, 0.0102, 0.7189], ["Ti", 0.0798, 0.0581, 0.5349], ["O", 0.3832, 0.0264, 0.5005], ["O", 0.5922, 0.0086, 0.8117], ["O", 0.7777, 0.9643, 0.576], ["Ti", 0.9856, 0.5972, 0.7487], ["O", 0.8359, 0.371, 0.8783], ["O", 0.2916, 0.9726, 0.9599], ["O", 0.258, 0.835, 0.8033], ["O", 0.1293, 0.1137, 0.9799], ["O", 0.6227, 0.6256, 0.9808], ["O", 0.2011, 0.3492, 0.8083], ["Ti", 0.7129, 0.7139, 0.7634], ["O", 0.8773, 0.0646, 0.7633], ["O", 0.4658, 0.4436, 0.5008], ["O", 0.6313, 0.2119, 0.6544], ["O", 0.6099, 0.0609, 0.9859], ["O", 0.4712, 0.0207, 0.8988], ["O", 0.5011, 0.8471, 0.6666], ["Ti", 0.2914, 0.0611, 0.6659], ["Ti", 0.759, 0.5431, 0.6723], ["Ti", 0.5212, 0.2107, 0.6956], ["O", 0.812, 0.4833, 0.9601], ["O", 0.6208, 0.6138, 0.4735], ["O", 0.1903, 0.9317, 0.5481], ["Ti", 0.077, 0.8411, 0.5882], ["O", 0.8423, 0.1665, 0.6118], ["O", 0.6397, 0.5635, 0.7596], ["Ti", 0.1936, 0.5636, 0.5984], ["O", 0.0069, 0.0027, 0.5841], ["O", 0.2549, 0.5765, 0.8614], ["O", 0.2873, 0.1586, 0.6196], ["O", 0.3162, 0.7789, 0.4949], ["Ti", 0.9542, 0.0744, 0.8125], ["O", 0.0305, 0.6972, 0.7042], ["O", 0.0841, 0.548, 0.5553], ["O", 0.1297, 0.624, 0.4701], ["O", 0.1379, 0.1217, 0.4718], ["O", 0.7057, 0.2378, 0.8101], ["O", 0.0192, 0.9794, 0.9119], ["O", 0.4279, 0.3938, 0.5974], ["O", 0.9998, 0.4846, 0.7934], ["Ti", 0.3944, 0.1913, 0.8845], ["O", 0.5541, 0.9078, 0.5197], ["Ti", 0.7501, 0.2887, 0.6275], ["O", 0.4644, 0.8085, 0.8657], ["Ti", 0.1191, 0.805, 0.6801], ["O", 0.4262, 0.0837, 0.6958], ["Ti", 0.2086, 0.6838, 0.8158], ["O", 0.678, 0.9333, 0.8964], ["O", 0.4449, 0.6326, 0.6346], ["O", 0.0437, 0.4882, 0.9127], ["Ti", 0.1312, 0.616, 0.9145], ["O", 0.3476, 0.3459, 0.8831], ["O", 0.2111, 0.3837, 0.5815], ["O", 0.446, 0.4636, 0.8083], ["O", 0.0969, 0.9128, 0.7246], ["O", 0.4199, 0.5125, 0.7151], ["Ti", 0.0308, 0.1083, 0.7231], ["Ti", 0.1264, 0.9004, 0.7813], ["O", 0.3135, 0.5704, 0.5568], ["Ti", 0.3512, 0.8938, 0.532], ["O", 0.7659, 0.7876, 0.5058], ["Ti", 0.8699, 0.0148, 0.6205], ["O", 0.0022, 0.4153, 0.4916], ["O", 0.0156, 0.2664, 0.7363], ["O", 0.102, 0.0702, 0.7832], ["O", 0.9346, 0.391, 0.5731], ["Ti", 0.6154, 0.0759, 0.9276], ["O", 0.6192, 0.46, 0.663], ["Ti", 0.947, 0.755, 0.8336], ["O", 0.9741, 0.9895, 0.4992], ["O", 0.8537, 0.0665, 0.8612]]}, "definitions": "The barrier for holes is the channel's valence edge less the insulator's, and that for electrons is the insulator's conduction edge less the channel's. By our own rule, the glass's valence edge passes over one filled level for every 20 anions, which in oxides usually puts it 0.2 to 0.7 eV under the highest, and with nitrogen can put it further. Its conduction edge passes over up to as many empty levels that are spread over fewer than ten atoms.", "run_times": ["r²SCAN and HSE06 on the channel's crystal in our DFT code (8 atoms): 44 s on 16 vCPUs (Intel Xeon).", "melt, quench and vibrations of the glass with PET-MAD, 6 runs (105 atoms): 1,273 to 3,228 s each on 4 vCPUs (AMD EPYC, Intel Xeon).", "r²SCAN relaxation of the glass in our DFT code, 6 runs (105 atoms): 143 to 1,404 s each on 16 vCPUs (AMD EPYC, Intel Xeon).", "levels of the glass in our DFT code, once with HSE06 and twice with dielectric-dependent PBE0, 6 runs (105 atoms): 282 to 732 s each on 16 vCPUs (AMD EPYC).", "melt and quench of the insulator on the channel with PET-MAD, 10 runs (230 atoms): 546 to 1,151 s each on 16 vCPUs (AMD EPYC, Intel Xeon).", "r²SCAN relaxation of the stack in our DFT code, 10 runs (230 atoms): 224 to 449 s each on 16 vCPUs (AMD EPYC, Intel Xeon)."]}